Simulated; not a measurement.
{"formula": "Ca4BiSbS", "space_group": "I4mm", "property": "relaxed structure and formation energy", "method": {"name": "r²SCAN+rVV10", "program": "our DFT code"}, "notes": ["A learned potential took the relaxation's first steps, and DFT finished it. No distortion of lower symmetry was looked for, except any that an order of spins or orbitals brings, so the crystal may be unstable against one.", "The values with spin–orbit coupling rest on a further run, with no atom moved. All the others leave it out. In our tests on six compounds, our DFT code and VASP differed by 0.01 eV per atom on average in the coupling's effect on the formation energy.", "The hull is built from a list of measured and predicted phases of these elements, in the same method. Most of those were relaxed by a learned potential and then loosely by DFT, which in a few left the potential's cell as it was.", "Without spin–orbit coupling, which lowers free atoms of Tl, Pb, Bi and Po, the cohesive energy is too high.", "A label such as Ca1 counts that element's sites, in the structure's order.", "Our list of phases has no other structure of this formula, so none was compared.", "Without spin–orbit coupling, the gap in r²SCAN+rVV10 of a compound of Pb, Bi or Po can be far wider than the real one, as it is in PbTe and Bi₂Te₃.", "With spin–orbit coupling a gap in r²SCAN+rVV10 is usually too narrow, so it needn't be nearer the real one than the gap without."], "values": {"formation_energy_eV_per_atom": -1.442, "energy_above_hull_meV_per_atom": 81, "cohesive_energy_eV_per_atom": 3.91, "band_gap_eV": 1.1, "gap_is_direct": false, "least_direct_gap_eV": 1.23, "density_g_per_cm3": 4.0, "volume_Å3_per_atom": 31.01, "magnetic_order": "none", "formation_energy_with_spin_orbit_eV_per_atom": -1.431, "band_gap_with_spin_orbit_eV": 0.79, "least_direct_gap_with_spin_orbit_eV": 0.92, "dimensions_of_bonding": 3, "is_polar": true, "nearest_neighbours_Å": {"Ca–S": 2.57, "Ca–Sb": 3.12, "Ca–Bi": 3.13}, "neighbours": {"Ca1": "1 S at 2.86 Å, 1 Bi at 3.13 Å (S–Ca–Bi 180°) and 4 Sb at 3.69 Å", "Ca2": "1 S at 2.88 Å, 1 Sb at 3.12 Å (S–Ca–Sb 180°) and 4 Bi at 3.69 Å", "Ca3": "2 S at 2.57 Å (179° apart), 2 Sb at 3.37 Å and 2 Bi at 3.42 Å", "Bi": "9 Ca (1 at 3.13, 4 at 3.42 and 4 at 3.69 Å)", "Sb": "9 Ca (1 at 3.12, 4 at 3.37 and 4 at 3.69 Å)", "S": "6 Ca (4 at 2.57, 1 at 2.86 and 1 at 2.88 Å) [SCa₆ octahedron, uneven bonds]"}, "shortest_distances_of_other_pairs_Å": {"Ca–Ca": 3.63}, "lowest_mixture_of_other_formulas": [{"formula": "Ca16Sb11", "space_group": "P-42_1m", "share_of_atoms": 0.351, "formation_energy_eV_per_atom": -1.224, "structure_is_from": "Alexandria"}, {"formula": "CaS", "space_group": "Fm-3m", "share_of_atoms": 0.286, "formation_energy_eV_per_atom": -2.485, "structure_is_from": "the Materials Project"}, {"formula": "Ca3Bi2", "space_group": "Pnma", "share_of_atoms": 0.26, "formation_energy_eV_per_atom": -1.056, "structure_is_from": "our own calculations"}, {"formula": "Ca5Bi3", "space_group": "Pnma", "share_of_atoms": 0.104, "formation_energy_eV_per_atom": -1.048, "structure_is_from": "the Materials Project"}], "energy_above_that_mixture_meV_per_atom": 81}, "structure": {"cell": {"a": 5.139, "c": 16.438}, "sites": [["Ca", "2a", 0, 0, 0], ["Ca", "2a", 0, 0, 0.3494], ["Ca", "4b", 0, 0.5, 0.1721], ["Bi", "2a", 0, 0, 0.8096], ["Sb", "2a", 0, 0, 0.539], ["S", "2a", 0, 0, 0.1741]], "relaxed_in": "r²SCAN+rVV10", "before_relaxation": {"source": "a calculated one from the Open Quantum Materials Database", "space_group": "I4mm", "cell": {"a": 5.174, "c": 16.573}, "sites": [["Ca", "2a", 0, 0, 0], ["Ca", "2a", 0, 0, 0.3488], ["Ca", "4b", 0, 0.5, 0.172], ["Bi", "2a", 0, 0, 0.81], ["Sb", "2a", 0, 0, 0.5384], ["S", "2a", 0, 0, 0.1742]]}}, "notes_on_the_results": {"notes": ["The formation energy is relative to fcc Ca, rhombohedral Bi, rhombohedral Sb and orthorhombic S₈.", "No moments survive from a start with parallel spins.", "The band gap is indirect, from Γ to the zone-boundary point k = (0, 0, 1). The least direct gap lies at Γ. Here k is in the reciprocal axes of the conventional cell."], "on_the_method": {"known_error": "On compounds with a large volume per atom in our tests, it missed measured formation enthalpies by 0.06 eV per atom and volumes by 1.7% on average. Its competing phases and elements may have used any of our builds. Put on one zero, their energies agreed within 0.13 meV per atom in nine of ten, but about one magnetic run in fifty ended in another state."}}, "run_times": {"relaxation_and_ground_state": ["The learned potential PET-MAD, first guess at the structure, which DFT may not use (7 atoms): 14 s on 4 vCPUs (AMD EPYC).", "Our DFT code, r²SCAN+rVV10 single point, 3 runs (7 atoms): from 8 s (32 k-points) to 12 s (200 k-points) on 4 vCPUs (AMD EPYC), summing to 30 s.", "Our DFT code, r²SCAN+rVV10 relaxation (7 atoms, 75 k-points, 6 steps): 16 s on 4 vCPUs (AMD EPYC).", "Our DFT code, r²SCAN+rVV10 single point with band energies, 2 runs (7 atoms, 75 k-points): 12 s (bands at 12 k-points) and 20 s (bands at 49 k-points) on 4 vCPUs (AMD EPYC).", "Our DFT code, r²SCAN+rVV10+SOC single point with band energies (7 atoms, 32 k-points, bands at 9 k-points): 19 s on 4 vCPUs (AMD EPYC).", "Our DFT code, r²SCAN+rVV10+SOC single point with band energies (7 atoms, 32 k-points, with a search for the band edges over many further k-points): 16 s on 16 vCPUs (AMD EPYC).", "Together these used 12 vCPU-minutes."]}}